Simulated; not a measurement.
{"formula": "BaO", "space_group": "Fm-3m", "property": "point defect", "of": {"defect": "O vacancy"}, "method": {"name": "HSE06 supercell at one k-point, with the atoms held where r²SCAN left them after a search in PBEsol, and corrected for its size", "program": "VASP 6.6.1, with our DFT code for the band gap and the permittivities, and pydefect 0.10.1 for the correction", "known_error": "Seven anion vacancies' levels were 0.5 eV from measured ones on average."}, "notes": ["Charges from +2 to 0 were calculated, in a supercell of 54 atoms whose images lie 11.8 Å apart. There, at one mean-value k-point, away from Γ, VASP relaxed five defect structures with PBEsol, and then, with r²SCAN, the best at each charge that the defect held. A relaxation stops, often at its first step in the second functional, once it is predicted to gain under 4 meV more in the first or 8 meV in the second, and that gain is counted. One that runs out of steps may have up to 50 meV left. The size correction (after Kumagai and Oba) uses a static permittivity of 59.", "The remaining notes are on the crystal's structure and ground state.", "The gap in r²SCAN is typically 20 to 30% too narrow, by our tests."], "caution": "Some of these results are doubtful; see the notes after them.", "structure": {"cell": {"a": 5.544}, "sites": [["Ba", "4a", 0, 0, 0], ["O", "4b", 0.5, 0.5, 0.5]], "relaxed_in": "r²SCAN", "starting_structure": "a measured one from the Crystallography Open Database"}, "values": {"host_band_gap_eV": 3.32, "stable_charges": [2, 1, 0], "further_charges_may_be_stable": true, "transition_levels": [{"charges": "+2/+1", "above_valence_band_eV": 2.24, "below_conduction_band_eV": 1.09}, {"charges": "+1/0", "above_valence_band_eV": null, "below_conduction_band_eV": null}]}, "ground_state": {"method": "r²SCAN", "program": "our DFT code", "energy_above_hull_meV_per_atom": 0, "magnetic_order": "none"}, "notes_on_the_results": {"notes": ["VASP then ran HSE06 on three of the defect's structures and on the perfect cell, with the atoms held. Those are the states that were stable in r²SCAN or might become so, and the hybrid hasn't tested any other charge. The valence-band top is the perfect cell's highest level, moved by r²SCAN's step from its k-point to the true top, and the gap of 3.3 eV is HSE06's by our DFT code.", "As the Fermi level rises through the gap, the defect's charge goes from +2 to +1, then 0. (+2/+1) lies 2.24 eV above the valence-band top and 1.09 eV below the conduction-band bottom. (+1/0) isn't settled: at a charge of 0, a further electron may well be held like the one before it, but this method can't show by how much. It isn't known whether the defect can turn negative.", "Counting from the valence-band top, the study from r²SCAN's energies, in the same gap, has (+2/+1) at 2.30 eV; (+1/0) not settled.", "At a charge of +2, its 6 nearest Ba (at first 2.77 Å away) move about 0.15 Å outwards. At a charge of +1, with one unpaired electron and 78% of the atoms' spin on six Ba, its 6 nearest Ba (at first 2.77 Å away) move about 0.1 Å outwards.", "These further numbers aren't settled. By HSE06's own states, at +2, +1 and 0, (+1/0) lies 0.34 eV inside the conduction band. The energy of so spread an electron depends on the cell. At its one k-point, the perfect crystal's lowest empty level lies 0.37 eV above the conduction-band bottom, and the electron gains up to 0.11 eV by exchange with itself.", "HSE06 often makes so wide a gap too narrow, by a few tenths of an eV or, in the widest, by over 2 eV, so levels may lie further from one edge or both than is given, and one just inside the true gap may be missed."]}, "run_times": {"this_property": ["Our DFT code, r²SCAN single point (2 atoms, 6×6×6 k-mesh): 3 s on 4 vCPUs (Intel Xeon).", "Our DFT code, HSE06 single point (2 atoms, 6×6×6 k-mesh): 3 s on 16 vCPUs (AMD EPYC).", "Our DFT code, r²SCAN single point with band energies (2 atoms, 432 k-points, bands at 4 k-points): 3 s on 4 vCPUs (Intel Xeon).", "Our DFT code, r²SCAN DFPT Γ-point phonons, permittivity and Born charges with their ground state (2 atoms, 7×7×7 k-mesh, further k-points of its own for the field's response): 7 s on 4 vCPUs (Intel Xeon).", "pydefect, finite-size charge corrections, 7 runs: 2 to 3 s each on 4 vCPUs (AMD EPYC), summing to 16 s.", "Its runs, timed or not, include those on the perfect crystal, and the semilocal search for the defect's structures."]}}